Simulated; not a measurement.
{"formula": "La2Ni4InP3", "space_group": "P-4m2", "property": "Bader charges", "method": {"name": "r²SCAN, with Bader's analysis of the density", "program": "our DFT code", "known_error": "In our tests on over 100 crystals, our DFT code's and VASP's mean charges of an element differed by 0.01 e in the median, and by about 0.3 e at most, in perchlorates, where our DFT code's match a calculation with all the electrons."}, "notes": ["Sites are numbered by element in the order of the structure's list, and are given only where an element's atoms differ by 0.05 e or more.", "A Bader charge is not an oxidation state: in a salt it's usually smaller, and in an alloy it also counts how the atoms share the space.", "Our own script averages the atoms' charges, and gives any maximum of the density on a bond between two like atoms of a non-metal or metalloid to those atoms.", "Electrons between the atoms, as in an electride, count as an atom's unless the density has a maximum there."], "structure": {"cell": {"a": 4.082, "c": 9.867}, "sites": [["La", "2g", 0, 0.5, 0.232], ["Ni", "1a", 0, 0, 0], ["Ni", "1b", 0.5, 0.5, 0], ["Ni", "2g", 0, 0.5, 0.6473], ["In", "1c", 0.5, 0.5, 0.5], ["P", "1d", 0, 0, 0.5], ["P", "2g", 0, 0.5, 0.8787]], "relaxed_in": "r²SCAN", "starting_structure": "a calculated one from the Alexandria database"}, "values": {"mean_charges_e": {"La": 1.53, "Ni": -0.17, "In": 0.29, "P": -0.89}, "charges_of_unlike_sites_e": {"Ni1": -0.03, "Ni2": -0.01, "Ni3": -0.32}, "mean_basin_volumes_Å3": {"La": 19.8, "Ni": 13.1, "In": 17.5, "P": 18.3}}, "ground_state": {"method": "r²SCAN", "program": "our DFT code", "energy_above_hull_meV_per_atom": 116, "magnetic_order": "none"}, "run_times": {"this_property": ["Our DFT code, r²SCAN single point with Bader charges (10 atoms, 576 k-points): 76 s on 4 vCPUs (Intel Xeon)."]}}